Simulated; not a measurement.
{"formula": "Fr5IBr4", "space_group": "Immm", "property": "spin–orbit splittings at the band edges", "method": {"name": "r²SCAN with spin–orbit coupling", "program": "dft", "known_error": "In our tests on 11 semiconductors with no atom heavier than tellurium, r²SCAN's split-off energies were typically 5% under the measured ones (in Carrier and Wei, arXiv:cond-mat/0403409), while its gaps are usually too narrow, and its spin splittings have had only one test against measurement (Sakano et al., arXiv:1205.3005)."}, "notes": ["The bands, and so the gap, were made self-consistent with spin–orbit coupling, with no atom moved.", "The crystal has an inversion, which with time reversal keeps every level twofold, so no band's spins are split.", "Coordinates of k are in the reciprocal axes of the conventional cell.", "The remaining notes are on the crystal's structure and ground state.", "Nearly all the compounds of Fr from which the hull is built are copies of like elements' compounds, so a missing competing phase is likelier than usual.", "The gap of a halide in r²SCAN+rVV10 is typically 25 to 35% too narrow, by our tests.", "With spin–orbit coupling a gap in r²SCAN+rVV10 is usually too narrow, so it needn't be nearer the real one than the gap without."], "values": {"r²SCAN_gap_without_the_coupling_eV": 4.01, "r²SCAN_gap_with_the_coupling_eV": 3.8, "valence_top_at": "near k = (0.45, 0, 0.01)", "conduction_bottom_at": "Γ", "valence_spin_splitting_meV": 0, "valence_spin_splitting_coefficient_α_eV_Å": 0, "conduction_spin_splitting_meV": 0, "conduction_spin_splitting_coefficient_α_eV_Å": 0}, "structure": {"cell": {"a": 5.274, "b": 7.478, "c": 26.343}, "sites": [["Fr", "2a", 0, 0, 0], ["Fr", "4i", 0, 0, 0.1977], ["Fr", "4i", 0, 0, 0.3921], ["I", "2d", 0.5, 0, 0.5], ["Br", "4j", 0.5, 0, 0.0999], ["Br", "4j", 0.5, 0, 0.2953]], "relaxed_in": "r²SCAN+rVV10", "starting_structure": "a guess, made by putting other elements into another crystal's structure, with its cell estimated from like compounds, by learned potentials and a fit to DFT's volumes"}, "ground_state": {"method": "r²SCAN+rVV10", "program": "dft", "energy_above_hull_meV_per_atom": 60, "magnetic_order": "none"}, "notes_on_the_results": {"notes": ["Without the coupling, the valence edge at the zone-boundary point k = (0.5, 0, 0.5) has three levels within 354 meV. With it, the second pair of levels there lies 310 meV lower than the first, and the third 545 meV lower. The closest fit to one threefold level has a split-off energy of 307 meV. That doesn't count as a value, since levels so far apart may be unrelated, and fit by chance.", "Without the coupling, the conduction edge isn't a threefold level that lies clear of the other bands, so it gets no split-off energy."]}, "run_times": {"this_property": ["r²SCAN single point, 2 runs (10 atoms): 14 s (25 k-points) and 25 s (80 k-points) on 4 vCPUs (Intel Xeon).", "r²SCAN single point with band energies, 2 runs (10 atoms, 25 k-points): 19 s (bands at 11 k-points) and 35 s (bands at 37 k-points) on 4 vCPUs (Intel Xeon).", "r²SCAN+SOC single point with band energies (10 atoms, 25 k-points, with a search for the band edges over many further k-points): 5.1 min on 16 vCPUs (AMD EPYC).", "Together these used 88 vCPU-minutes."]}}